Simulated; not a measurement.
{"formula": "CuMnO2", "space_group": "C2/m", "property": "core-level shift in X-ray photoemission", "of": {"line": "Mn 2p", "reference": "ferromagnetic MnP, in space group 62"}, "method": {"name": "r²SCAN without a U or spin–orbit coupling, with a core electron lifted to the lowest empty level on one atom in a supercell of 64 atoms, and the valence electrons relaxed (ΔSCF). Our own script subtracts the reference crystal's result", "program": "VASP 6.6.1, with our DFT code and pydefect 0.10.1 for a charged supercell's images", "known_error": "Our only tests on magnets were ten lines of Fe, Co, Ni, NiO, Co₃Sn₂S₂, CuBi₂O₄ and VN (to which r²SCAN gives moments), of which divalent Cu's lay 1.9 eV below the measured one with the electron lifted as here, and the others from 0.7 below to 0.4 above, while in ionic oxides without moments most lines were about 1 eV too high."}, "notes": ["Counted from the valence band's top, as the known error's measurements of such crystals are too, a shift tells as much of that top as of the atom's charge. Counted from the Fermi level, as most spectra are, the line would lie higher by up to that top's real distance from the conduction band. The top is r²SCAN's, whose error differs between kinds of state, so a small shift between two crystals with unlike tops may be the functional's.", "A positive shift is a higher binding energy than the reference's. The initial-state part is from the level's depth in the ground state, and the screening part is positive where the hole is screened less well than in the reference. Satellites, vibrations and surfaces are left out.", "The reference was calculated at its measured structure.", "The remaining notes are on the crystal's structure and ground state.", "In our tests on oxides, the gap in r²SCAN with a U missed measured ones by 0.5 eV on average, and was about as often too wide as too narrow.", "r²SCAN+U can choose the wrong magnetic order, or give one to a crystal that really has none."], "caution": "The crystal's structure or ground state is in some doubt; see the notes after the results.", "structure": {"cell": {"a": 5.617, "b": 2.895, "c": 5.87, "beta": 103.99}, "sites": [["Cu", "2a", 0, 0, 0], ["Mn", "2d", 0, 0.5, 0.5], ["O", "4i", 0.0937, 0, 0.3197]], "relaxed_in": "r²SCAN+U (U = 1.7 eV on Mn)", "starting_structure": "a calculated one from the Materials Project"}, "values": {"binding_energy_from_the_valence_band_top_eV": 639.72, "binding_energy_shift_eV": 1.02, "initial_state_part_eV": -0.02, "screening_part_eV": 1.04, "counted_from": "the valence band's top", "reference_counted_from": "the Fermi level"}, "ground_state": {"method": "r²SCAN+U", "program": "our DFT code", "energy_above_hull_meV_per_atom": 0, "magnetic_order": "antiferromagnetic"}, "notes_on_the_results": {"notes": ["The spins were started in the crystal's antiferromagnetic order, but without its U. The calculated moment on Mn, if it is real, would split the line into a multiplet. That is left out, since the level is averaged over both spins, so a spectrum's tallest peak may lie elsewhere. The hole changes its atom's valence moment from 3.3 to 3.7 μB. A real line then has satellites, and this is the energy of its best screened part.", "In r²SCAN, whose gaps are usually too narrow, the hole pulls an empty level down to the valence band, and electrons fall into it. That makes the energy less sure than usual. With the core electron taken out, the supercell's charge then spreads through that band, and a point charge's correction for its periodic images doesn't apply. So the energy is a neutral supercell's, in which the core electron stays, and which has no such correction. That stands for photoemission with the lowered level filled, since taking an electron from the valence band's top, far from the hole, costs nothing on this scale. If a real hole pulls such a level down too, its line has satellites, and this is the energy of its best screened part.", "In the reference, the hole changes its atom's moment from 1.9 to 0.3 μB, which is part of the screening there.", "The level's depth is from the crystal's own cell, and the screening part from two runs of the supercell with the same settings, with the hole and without. There the hole's atom is a species of its own, and the others may have softer PAW files. The neutral supercell was run beside a charged one, and is taken since its energy is lower than that one's with the correction. Its valence band's top is placed by a further run of the crystal's own cell, with the other atoms' PAW files. The neutral supercell was run a second time, with direct minimisation tried first, since its first run had ended in a higher electronic state.", "The remaining notes are on the crystal's structure and ground state.", "In its magnetic order, a distortion strains the crystal by up to 0.3%, which is averaged out in the structure that is given."]}, "run_times": {"this_property": ["Our DFT code, PBEsol+U DFPT permittivity and Born charges with their ground state (8 atoms, 330 k-points, further k-points of its own for the field's response, spin-polarised): 61 s on 16 vCPUs (AMD EPYC).", "pydefect, image-charge correction: 2 s on 4 vCPUs (AMD EPYC).", "Its runs, timed or not, include those on its reference."]}}